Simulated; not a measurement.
{"film": "amorphous InGaZnO₄ (cooled at 270 K/ps)", "defect": "a doubly ionised oxygen vacancy", "series": "Oxygen vacancies in whole cells of amorphous In–Ga–Zn oxides, from film to film", "method": "Plane-wave PAW DFT in our DFT code, at the one k-point (¼, ¼, ¼) and at the film's own fixed lattice. r²SCAN found the structures, with the middle of a smooth cutoff at 330 eV in the searches and then at 540 eV. HSE06, DD-PBE0 and HISS are single points at those structures, at 510 eV. DD-PBE0 has 1/ε∞ = 0.279 of exact exchange, by the film's calculated ε∞, and HISS is a double range-separated hybrid. An even number of electrons was relaxed without spin, and then tested for a lower magnetic state in r²SCAN, but not in the hybrids. \"HSE06, relaxed\" has each structure converged again in HSE06. The search alone was at the k-point (½, ½, ½). A site is named by the metals about its O in the perfect film. A vacancy's site is the O's place that is left over when all O are matched to those by the least movement. The vacancy was relaxed at every O, and again with each near O halfway into it. Further starts came from a learned potential, which relaxed nine hard shakes at every O, and annealed the 16 lowest sites for 16 ps at up to 900 K. The neutral vacancy was relaxed at every O and about the lowest ionised forms, with metals drawn together, but had no anneal of its own, which may raise the level. A neutral form counts only if it keeps its electrons, though one that gives them to the conduction band may lie lower. A minimum or a hop wasn't kept if its atoms that move over 0.5 Å (16 or more, for a neutral form) form a chain across the cell, and so join their own images. A glass can relax for good when it's disturbed. So at low or limiting minima the defect was undone and the film relaxed, and any gain of over 0.05 eV was added back there, and at each minimum that is nearer to that film than to the first. That test can miss a gain, so a low site may still owe some of its depth to one. It can also find a gain that a form hadn't taken, which puts that form too high. A vacancy's O was put back in its own place and in other holes, 24 of them for the lowest sites. A minimum's chain across the cell was counted from the first film. But once the search had ended, up to two refused minima of charge +2 were tested further, if they lay over 0.05 eV under the lowest and had no chain as counted from a film that had relaxed for good. Each was kept if it stayed that low after more tests for a gain, and also after allowing for its change against plain vacancies in a cell four times as large. A gain that those tests found was also added back at any kept minimum that is nearer to its film than to every earlier one. The table's energies are r²SCAN single points at 540 eV on the search's structures. An O's lowest minimum may also be one that the search for hops came upon, and the low sites were searched hardest. The cell's lowest were relaxed again at 540 eV. A linear fit of ours, of the hybrids' energies to interatomic distances, then picked any further minima of charge +2 that a hybrid might put under the lowest, and up to three of those were converged too. One was passed over if it lay in another relaxed film, or if its own or a neighbour's undoing showed a gain in r²SCAN, or by that fit one of over half its depth in a hybrid. No value is the fit's. A formation energy has the Fermi level at the same method's conduction edge, with the atoms at rest, counts O from ½O₂ and H from ½H₂, and has Kumagai and Oba's correction for a charge's images, as the mean over the cell's converged structures at that charge. The level is the Fermi level at which the lowest forms that were found at the two charges tie, wherever they lie in the cell. It's counted from that edge, so one in the gap is negative. Lengths, charges and harmonic wavenumbers are r²SCAN's. In, Ga and Zn count as bonded to O within 2.65, 2.35 and 2.5 Å, and to H within 2.45, 2.2 and 2.25. A bond to O is broken or made if it passes that by 0.15 Å on both sides.", "film's_making": "The film is modelled by 8 cubic, periodic and stoichiometric cells of 168 atoms, with no surface and no hydrogen of their own. A learned potential cooled each from a melt, at 270 K/ps from 1,900 to 700 K, at no pressure. r²SCAN relaxed the cells to zero pressure, though a cube keeps a shear stress of about 1 GPa, and aged them: it put a vacancy (neutral, and +2) or a proton at each O, or a hydride beside each metal atom, relaxed, undid that and relaxed again, and kept any form that was over 0.04 eV lower with no O–O or metal–metal bond. A wider search can still find lower ones. A sputtered or ALD film isn't made so, and its structure may differ.", "known_errors": "In six cells of different compositions, r²SCAN's search for the ionised vacancy went on with more starts at every O, about 65% more hops and a longer anneal at 1,000 K, which lowered the lowest site in two, by 0.05 and 0.15 eV (2 and 10% of the long-range barrier). None of those cells was of lowered density. A minimum that is nearer to several relaxed films than to the first takes the greatest of their gains, which may be too much. At the search's own sites every method takes r²SCAN's gain, which the lowest has in about a third of the cells. Some of a site's depth in a hybrid may be a gain of the film's that r²SCAN lacks. The remaining tests were of defects at single sites in such films. Forms in five compositions were relaxed again in cells eight times as large, in r²SCAN at the lower cutoff and with no new search. Some bare vacancies then gave their electrons to the band, and fell by 0.4 to 1.5 eV (30% of r²SCAN's gap or more), so the small cell can hold forms that a film wouldn't. They were all three neutral ones whose filled level lay within 0.3 eV of the conduction edge, three of 13 from there to 0.7, and seven of nine at +1 within 0.6, but none of 13 deeper forms. With electrons kept at the defect, 39 levels moved by 0.05 eV (root mean square; 4% of that gap), and 81 formation energies by 0.06, but 20 others, in which more than five atoms move over 0.5 Å, by 0.18 (15%). At the same structures, 16 r²SCAN levels differed in VASP by 0.04 eV, and 40 formation energies by 0.07 (root mean squares; 3 and 5% of the gap). From each method's conduction edge, 29 levels lay on average 0.57 eV higher in r²SCAN than in the RPA with G₀W₀'s edge, and 0.40 higher in HSE06 (19 and 14% of G₀W₀'s gap). DD-PBE0's and HISS's differed from the RPA's by 2 and 5% of it (root mean squares), though their gaps are 17% wider.", "lab_check": "We found no measured thermodynamic level or formation energy of this defect in an amorphous film, so those and their trends with composition are unchecked. In crystalline ZnO, each method makes the vacancy deep, with no stable +1 charge, as is observed. Its filled level's depth there was 32% (1.0 eV) less than its absorption peak's energy in HSE06, which misses our bar of 0.8 eV, and 9 to 11% less in DD-PBE0 and HISS. With no bar set, 53 neutral vacancies' filled levels in amorphous InGaZnO₄ were compared with the mean optical depths of states in two sorts of transistor, which were put down to vacancies only by comparison with DFT. On average HSE06's were 17 and 31% too shallow, DD-PBE0's 36 and 13% too deep, and HISS's within 15%. HSE06's gap of amorphous InGaZnO₄ is 21% under measured ones, and DD-PBE0's and HISS's are 8 to 9% over.", "cell": {"name": "cell 8", "atoms": "In24 Ga24 Zn24 O96", "side_Å": 12.96, "film's_density_g/cm³": 5.75, "defects_per_cm³": "5e+20"}, "table_in_r²SCAN": {"columns": "the O that was taken out and its metals; after a plain relaxation, the O whose place is vacant, the furthest move of an atom in Å and the energy; and the energy of the lowest minimum that was found with the first O's place vacant. Energies are in eV, over the table's lowest.", "rows": ["72 InZn3 72 1.0 0.45 0.43", "73 InGaZn 73 1.1 0.23 0.20", "75 Ga2Zn 75 0.8 2.18 1.02", "76 In4Zn 76 0.9 1.59 1.59", "77 InGaZn 77 0.7 2.31 2.02", "78 In2Ga 78 0.9 1.17 0.96", "79 Ga2Zn 79 1.0 0.89 0.89", "80 InGaZn 80 1.3 1.17 1.17", "81 In3Ga 81 0.7 1.64 1.64", "82 In3 82 0.6 1.91 1.57", "83 GaZn2 83 0.9 1.09 0.94", "84 Ga2Zn2 84 0.7 0.87 0.78", "85 InGa2 122 1.5 1.18 1.06", "86 In2GaZn 86 0.5 2.87 2.87", "87 In2GaZn 87 0.8 1.55 1.55", "88 In2GaZn 104 1.4 0.72 0.44", "89 In2GaZn 89 1.7 2.31 2.31", "90 Ga2Zn2 90 1.1 1.27 1.27", "91 In2Ga 91 0.9 1.72 1.47", "92 In3 120 2.5 0.46 1.49", "93 InGaZn 93 1.0 1.97 1.97", "94 InGa2 94 1.4 1.58 1.32", "95 In2Zn 95 1.1 0.26 0.26", "96 In2GaZn 96 1.4 1.95 1.95", "97 In3Zn 97 0.9 2.52 2.30", "98 In3Ga 95 2.9 0.26 none", "100 In2Zn2 100 1.5 1.42 1.42", "102 Ga2Zn 102 1.2 0.02 0.02", "103 InGa2 103 1.5 1.35 1.29", "104 In2GaZn 104 0.8 0.76 0.30", "105 In2Ga 105 1.4 0.96 0.93", "106 InGa2 106 1.3 1.72 1.21", "107 GaZn3 107 0.9 0.72 0.47", "108 Ga2Zn2 108 1.4 1.08 1.06", "109 InGaZn 109 0.8 2.75 2.01", "110 InGaZn 110 0.9 2.20 1.54", "111 InGaZn 111 1.2 0.24 0.21", "112 InGa2 112 1.1 0.89 0.56", "113 In2GaZn 111 3.4 0.35 2.15", "114 In2GaZn 114 0.6 1.07 0.40", "115 InGa2 114 1.5 0.55 0.50", "116 In2Zn 116 1.0 1.84 1.84", "117 In2GaZn 117 0.8 2.28 2.28", "118 In2Ga 118 0.9 1.94 1.94", "119 GaZn3 156 1.8 0.48 0.35", "120 In4 120 0.9 0.46 0.46", "121 InGa2 121 1.0 1.66 1.18", "122 GaZn3 122 1.3 1.51 0.95", "123 Ga3Zn 85 1.6 1.06 none", "124 In2Ga 124 0.6 0.62 0.60", "125 InZn3 84 1.6 1.14 2.30", "126 InGa2 126 1.5 0.86 0.86", "127 Ga2Zn 127 0.9 1.58 1.25", "128 InGaZn 102 1.4 0.02 0.20", "129 In2GaZn 129 0.6 1.32 1.01", "130 In2GaZn 130 0.7 0.54 0.43", "131 In4 153 1.6 0.49 0.86", "132 In2GaZn 132 0.9 0.73 0.63", "133 InGaZn2 133 1.1 0.90 0.90", "134 InGa2Zn 134 1.0 0.21 0.00", "135 Ga2Zn 135 0.9 2.78 2.78", "136 InGa2 136 1.4 1.84 1.84", "137 In2Zn2 137 0.9 1.24 0.49", "138 InGaZn2 138 0.6 1.60 1.60", "139 InGaZn 139 1.1 0.57 0.25", "140 Ga2Zn 140 1.0 0.57 0.22", "141 GaZn2 141 0.8 1.67 1.67", "142 In2Zn 142 1.4 0.97 0.29", "143 InZn3 143 1.0 1.76 0.94", "144 Ga3Zn 144 1.0 0.82 0.82", "145 In2GaZn 130 2.5 0.54 0.71", "146 In2Zn 146 0.7 1.86 1.54", "147 InGaZn 147 0.9 0.83 0.22", "148 InGaZn2 162 1.9 2.09 none", "149 In4 149 1.0 1.18 1.07", "150 Ga2Zn 150 1.1 1.77 1.28", "151 GaZn3 151 0.4 2.01 2.01", "152 In2Ga 74 1.9 0.93 none", "153 InGaZn 153 0.8 0.53 0.46", "154 In2GaZn 95 2.1 0.26 0.21", "155 In2Zn 155 0.8 1.21 0.50", "156 In2Zn2 156 0.4 0.48 0.15", "158 In2Zn 158 1.0 1.88 1.66", "159 Ga2Zn 159 1.6 1.64 1.64", "160 InGa2 160 1.0 0.98 0.98", "161 InGaZn 161 1.3 0.51 0.49", "162 In3Ga 162 1.3 1.53 1.53", "163 In2Zn 163 0.7 1.62 1.60", "164 Ga2Zn 164 1.0 0.67 0.67", "165 GaZn2 165 1.0 0.96 0.88", "166 Ga2Zn2 166 1.1 2.74 2.74", "167 InGaZn 167 1.2 0.80 0.80"], "after_a_plain_relaxation": {"mean_eV": 1.24, "standard_deviation_eV": 0.7, "mean_by_metals_eV": {"In4": "0.71 at 3 sites", "In2Zn2": "1.05 at 3 sites", "InZn3": "1.12 at 3 sites", "In3Ga": "1.14 at 3 sites", "GaZn3": "1.18 at 4 sites", "InGaZn": "1.19 at 14 sites", "In2Ga": "1.23 at 6 sites", "In2GaZn": "1.23 at 14 sites", "GaZn2": "1.24 at 3 sites", "InGa2": "1.26 at 10 sites", "Ga2Zn": "1.35 at 9 sites", "In2Zn": "1.38 at 7 sites", "Ga2Zn2": "1.49 at 4 sites", "InGaZn2": "1.53 at 3 sites"}}}, "O_whose_plain_relaxation_failed_or_spanned_the_cell": {"InGaZn2": 1, "InGa2": 1, "In2Zn": 1}, "cell's_gap_eV": {"r²SCAN": 1.33, "HSE06": 2.42, "DD-PBE0": 3.39, "HISS": 3.34, "HSE06, relaxed": 2.45}, "lowest_at_charge_+2": [{"site": "O 134 (InGa2Zn)", "its_metals_in_the_perfect_film_(and_how_many_O_each_has)": "Ga at 1.86 Å (4 O), Ga at 1.90 Å (5 O), In at 2.23 Å (5 O), Zn at 2.43 Å (5 O)", "film's_change": {"furthest_move": "O by 1.28 Å", "move_over_0.5_Å": "14 O, 4 Zn, 2 Ga and 2 In", "bonds_broken": "1 In–O, 1 Ga–O and 6 Zn–O", "bonds_made": "2 In–O, 2 Ga–O and 8 Zn–O"}, "formation_energy_eV": {"r²SCAN": 2.25}, "notes": ["Here or in a minimum beside it the film itself has relaxed for good, for which 0.18 eV, from the search, was added to every method's energy."]}, {"site": "O 102 (Ga2Zn)", "its_metals_in_the_perfect_film_(and_how_many_O_each_has)": "Ga at 1.82 Å (4 O), Ga at 1.94 Å (5 O), Zn at 1.99 Å (4 O)", "film's_change": {"furthest_move": "O by 1.19 Å", "move_over_0.5_Å": "2 O and 1 Zn", "bonds_broken": "1 In–O and 1 Zn–O", "bonds_made": "1 Ga–O and 2 Zn–O"}, "atoms_within_3.5_Å_xyz": "O 0.43 -1.36 0.29; Ga 1.88 -0.43 -0.41; Ga -1.03 -1.04 1.37; O 1.91 1.27 -1.15; O -1.60 0.61 1.95; O 0.42 2.60 1.02; O -2.29 -1.82 0.22; Zn -1.61 2.30 0.91; O -2.22 0.27 -2.17; Zn -0.67 -3.08 -0.74; O 2.24 -1.45 -1.95; Zn 0.31 1.78 2.85; Ga -2.74 -1.37 -1.56; O 3.34 -0.65 0.70", "formation_energy_eV": {"r²SCAN": 2.27, "HSE06": 2.48, "DD-PBE0": 3.34, "HISS": 3.47}}, {"site": "O 134 (InGa2Zn)", "its_metals_in_the_perfect_film_(and_how_many_O_each_has)": "Ga at 1.86 Å (4 O), Ga at 1.90 Å (5 O), In at 2.23 Å (5 O), Zn at 2.43 Å (5 O)", "film's_change": {"furthest_move": "O by 1.17 Å", "move_over_0.5_Å": "6 O, 3 Zn, 2 Ga and 1 In", "bonds_broken": "1 Ga–O and 5 Zn–O", "bonds_made": "2 Ga–O and 5 Zn–O"}, "formation_energy_eV": {"r²SCAN": 2.42, "HSE06": 2.47, "DD-PBE0": 3.3, "HISS": 3.28, "HSE06, relaxed": 2.52}}], "lowest_at_charge_0,_from_214_starts": [{"site": "O 142 (In2Zn)", "trapped_electrons": {"of_the_highest_filled_level": "Zn with 3 O has 19% (and gains 0.45 e), In with 4 O has 19% (and gains 0.68 e)", "closest_of_those_metals": "Zn–In at 2.58 Å, against 3.49 in the perfect film"}, "film's_change": {"furthest_move": "In by 2.07 Å", "move_over_0.5_Å": "2 In, 5 O, 1 Zn and 1 Ga", "bonds_broken": "4 In–O and 1 Ga–O", "bonds_made": "3 In–O and 2 Zn–O"}, "formation_energy_eV": {"r²SCAN": 2.45, "HSE06": 2.41, "DD-PBE0": 2.5, "HISS": 2.93, "HSE06, relaxed": 2.4}}, {"site": "O 142 (In2Zn)", "trapped_electrons": {"of_the_highest_filled_level": "Zn with 3 O has 20% (and gains 0.46 e), In with 4 O has 19% (and gains 0.69 e)"}, "film's_change": {"furthest_move": "In by 2.04 Å", "move_over_0.5_Å": "2 In, 4 O and 1 Zn", "bonds_broken": "3 In–O", "bonds_made": "3 In–O and 1 Zn–O"}, "formation_energy_eV": {"r²SCAN": 2.63, "HSE06": 2.68, "DD-PBE0": 2.79, "HISS": 3.29, "HSE06, relaxed": 2.56}, "notes": ["Converging it again in HSE06 moved an atom by 0.6 Å, to another structure, whose energy is the one given.", "Here or in a minimum beside it the film itself has relaxed for good, for which 0.16 eV, from the search, was added to every method's energy."]}], "level_(+2/0)_from_the_conduction_edge_eV": {"r²SCAN": 0.1, "HSE06": -0.03, "DD-PBE0": -0.4, "HISS": -0.17, "HSE06, relaxed": -0.06}, "methods_agree_on_its_sign": false, "notes": ["The defect was undone at 60 minima of charge +2, and gains of up to 0.75 eV were added back at 43 of all 590.", "In the search's r²SCAN a refused minimum lay 0.12 eV (10% of the long-range barrier) under the lowest site, in a film that had relaxed for good, with the gain that was then known added back. It wasn't kept, as its own or a neighbouring minimum's test found a still lower film, though it may not have taken all that gain."], "run_times": ["rough r²SCAN relaxations of a search, in our DFT code, 116 runs (167 atoms): 265 to 2,085 s each on 4 vCPUs (AMD EPYC, Intel Xeon).", "relaxations with a learned potential, and not DFT, 2 runs (167 atoms): 91 s each on one shared H100.", "anneals by molecular dynamics, and relaxations with a learned potential, and not DFT, 2 runs (167 atoms): 333 to 375 s each on one shared H100.", "r²SCAN single points at the search's sites, with the search for lower states, in our DFT code, 7 runs (167 atoms): 336 to 7,071 s each on 8 vCPUs (AMD EPYC, Intel Xeon).", "r²SCAN single points at the search's sites, with the search for lower states, in our DFT code (167 atoms): 14 s on one H100.", "r²SCAN relaxation and single point, in our DFT code, 12 runs (167 to 168 atoms): 195 to 633 s each on 8 vCPUs (AMD EPYC, Intel Xeon).", "single points in HSE06, DD-PBE0, HISS, with the search for lower states, in our DFT code, 23 runs (167 atoms): 39 to 77 s each on one H100.", "HSE06 relaxation and single point, in our DFT code, 11 runs (167 atoms): 23 to 46 s each on one H100.", "single points in HSE06, DD-PBE0, HISS, with the search for lower states, in our DFT code (168 atoms): 39 s on one H200.", "HSE06 relaxation and single point, in our DFT code (168 atoms): 20 s on one H200.", "rough r²SCAN relaxations of a search, in our DFT code (168 atoms): 49 s on 8 vCPUs (AMD EPYC).", "single points in r²SCAN, HSE06, DD-PBE0, HISS, with the search for lower states, in our DFT code (168 atoms): 117 s on one H200.", "single points in HSE06, with the search for lower states, in our DFT code (168 atoms): 37 s on one H200.", "the whole cell's rough r²SCAN force constants, by finite differences, in our DFT code, 21 runs (167 atoms): 128 to 198 s each on one H100.", "r²SCAN saddle search and single point, in our DFT code, 12 runs (167 atoms): 173 to 1,186 s each on 8 vCPUs (AMD EPYC, Intel Xeon).", "HSE06 saddle search and single point, in our DFT code, 12 runs (167 atoms): 31 to 61 s each on one H100.", "the molecule O₂ in each method, in our DFT code (2 atoms): 69 s on one H200."]}